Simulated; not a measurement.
{"material": "amorphous B₆₁Si₂₈Zr₁₁ oxide", "family": "silicate glasses and oxynitrides", "design": {"base": "B", "second": "Si", "second_percent": 28, "third": "Zr", "third_percent": 11, "fourth": null, "fourth_percent": 0, "nitrogen": 0}, "nominal_atomic_percent": {"B": 22.63, "O": 62.89, "Si": 10.39, "Zr": 4.08}, "method": "One cell of this glass, which learned potentials quenched from the melt and DFT then relaxed. One cell's values scatter about the glass's. Springs kept the hot anions from pairing. So fast a quench leaves more disorder than a real glass has, and the composition may really crystallise or unmix. VASP then calculated the cells in r²SCAN+rVV10 at one k-point, without spin. A cell counts as relaxed if no force is over 0.15 eV/Å. A learned potential proposes how the ions follow a strain or a field, and directions in which it slides are pinned. That can leave one cell's modulus a fifth too high. The moduli are Voigt's averages, an upper bound. Neighbours are counted within 1.32 times the cation's usual distance to its three nearest anions, and their means are over the cations. The mean bond length averages each kind of bond's median. The formation energy is from the elements' crystals and molecules, whose runs had their own cutoff and k-meshes, with no correction. The electrons' responses are plain r²SCAN's. The spectrum is of independent electrons on a finer mesh, with the empty bands raised by HSE06's shift. Tauc's line is fitted where α is 30,000 to 200,000 per cm, and no gap is given where it ends well below the cells' lowest transitions. The index is at 633 nm, from ε∞ in a finite field, with that spectrum's dispersion.", "check_against_measurements": {"summary": "Against measurements on dense films and bulk glasses of oxides and oxynitrides, this method's mean error, and its root-mean-square error in a change, were: density 1% low and 5% (45 cases); Young's modulus 18% low and 21% (29 cases); index 1% high and 3% (34 cases); dielectric constant κ 3% low and 37% (76 cases); Tauc gap 13% low and 23% (31 cases, and 1 with no value). Over amorphous materials of all sorts, they were 1% high and 2% for 50 bond lengths, and 1% high and 13% for 53 coordination numbers. No formation energy or thermal conductivity was compared.", "properties": {"density": {"bar": "met", "least_change_taken_as_resolved": "12%"}, "Young's modulus": {"bar": "missed, with an error in a change of 21% (23% among films), against a bar of 11% and 64% for predicting no change", "least_change_taken_as_resolved": "26%"}, "refractive index": {"bar": "missed, with an error in a change of 4.1% among films, against a bar of 3.5% and 19% for predicting no change", "least_change_taken_as_resolved": "7%"}, "dielectric constant κ": {"bar": "missed, with an error in a change of 37% (45% among films), against a bar of 15% and 90% for predicting no change", "least_change_taken_as_resolved": "57%"}, "Tauc gap": {"bar": "missed, with an error in a change of 23%, against a bar of 9% and 39% for predicting no change", "least_change_taken_as_resolved": "26%"}, "mean bond length": {"bar": "missed, with an error in a change of 2.7% among films, against a bar of 2% and 22% for predicting no change", "least_change_taken_as_resolved": "4%"}, "mean coordination number": {"bar": "missed, with an error in a change of 13% (15% among films), against a bar of 10% and 69% for predicting no change", "least_change_taken_as_resolved": "17%"}}}, "atoms_in_the_cell": {"B": 22, "O": 61, "Si": 10, "Zr": 4}, "density_g_per_cm3": 2.357, "youngs_modulus_gpa": 42.456, "mean_coordination": 3.611, "mean_bond_length_angstrom": 1.566, "formation_energy_ev_per_atom": -2.779, "static_dielectric_constant": 4.625, "refractive_index": 1.543, "tauc_gap_ev": 6.344, "bulk_modulus_gpa": 31.676, "shear_modulus_gpa": 16.628, "electronic_dielectric_constant": 2.346, "hse06_gap_between_levels_at_gamma_ev": 6.617, "failures": [], "structure_from_the_learned_potential": {"cubic_cell_side_angstrom": 10.933, "positions_angstrom": {"B": [[10.531, 9.408, 6.571], [5.551, 9.913, 0.187], [2.976, 3.576, 1.33], [0.693, 2.477, 8.954], [0.064, 0.509, 7.644], [8.384, 0.124, 9.107], [9.713, 6.616, 4.307], [10.069, 2.795, 1.854], [6.062, 3.269, 3.193], [0.601, 0.177, 9.891], [4.588, 3.718, 10.28], [1.435, 1.786, 1.736], [8.949, 0.756, 2.861], [7.555, 9.856, 1.7], [3.989, 8.272, 10.184], [4.396, 10.107, 4.652], [8.628, 6.151, 9.159], [8.515, 1.545, 0.282], [0.151, 6.426, 0.837], [3.175, 2.168, 8.996], [6.792, 4.547, 9.391], [1.499, 10.317, 1.108]], "O": [[5.808, 4.404, 10.357], [9.391, 3.925, 1.784], [4.852, 9.038, 5.354], [1.015, 6.873, 1.755], [6.967, 0.927, 5.487], [8.118, 9.706, 9.022], [3.722, 7.366, 2.338], [10.394, 10.835, 6.51], [0.598, 1.508, 10.077], [8.718, 0.481, 10.428], [7.52, 6.211, 1.796], [0.309, 10.565, 8.65], [1.852, 8.371, 3.907], [7.76, 2.592, 0.109], [5.072, 8.626, 0.047], [8.763, 5.722, 4.731], [3.379, 9.219, 9.389], [9.369, 1.199, 4.033], [7.9, 7.156, 8.618], [4.377, 0.433, 5.188], [4.792, 7.68, 7.633], [3.161, 0.825, 8.73], [9.416, 7.453, 3.266], [10.911, 6.695, 4.939], [9.787, 6.794, 0.714], [2.64, 4.497, 2.225], [9.557, 8.608, 7.045], [0.459, 2.698, 2.045], [5.175, 10.904, 10.258], [7.908, 5.182, 9.923], [0.748, 8.938, 6.099], [2.403, 6.924, 6.047], [9.934, 6.057, 8.944], [4.398, 2.719, 9.42], [3.928, 9.906, 3.395], [0.232, 1.827, 7.659], [5.101, 10.294, 7.686], [6.712, 4.164, 8.13], [2.328, 9.312, 1.463], [9.301, 1.517, 1.623], [8.591, 3.342, 5.861], [8.114, 8.698, 1.301], [3.495, 6.991, 10.171], [10.808, 3.617, 9.209], [0.883, 10.184, 10.842], [0.757, 5.558, 10.854], [2.655, 2.257, 1.302], [1.255, 0.458, 1.925], [7.029, 8.781, 6.757], [5.716, 3.574, 1.936], [8.405, 0.943, 8.043], [5.362, 2.464, 3.994], [1.51, 5.686, 8.426], [4.279, 4.864, 7.37], [5.227, 2.572, 6.586], [6.381, 10.298, 1.199], [7.33, 3.822, 3.529], [6.41, 4.829, 5.701], [2.092, 2.917, 8.864], [3.62, 4.194, 0.206], [8.171, 10.609, 2.669]], "Si": [[7.828, 4.458, 4.993], [1.258, 7.664, 5.217], [5.497, 1.568, 5.346], [5.606, 4.11, 6.925], [5.422, 8.92, 6.868], [2.986, 8.718, 2.829], [8.164, 8.578, 7.872], [0.304, 5.147, 9.298], [4.207, 10.571, 8.992], [8.696, 7.298, 1.821]], "Zr": [[8.77, 1.403, 6.048], [7.459, 4.328, 1.221], [2.78, 6.174, 1.109], [3.206, 6.442, 7.765]]}}, "structure_relaxed_by_dft": {"cubic_cell_side_angstrom": 10.942, "positions_angstrom": {"B": [[10.546, 9.432, 6.577], [5.557, 9.917, 0.188], [2.998, 3.566, 1.331], [0.692, 2.476, 8.988], [0.071, 0.525, 7.64], [8.376, 0.126, 9.102], [9.711, 6.629, 4.32], [10.085, 2.827, 1.841], [6.077, 3.262, 3.178], [0.591, 0.155, 9.897], [4.597, 3.731, 10.282], [1.436, 1.786, 1.72], [8.974, 0.779, 2.835], [7.592, 9.87, 1.672], [3.982, 8.279, 10.197], [4.383, 10.107, 4.663], [8.642, 6.167, 9.174], [8.535, 1.577, 0.251], [0.148, 6.416, 0.864], [3.175, 2.175, 9.02], [6.804, 4.559, 9.393], [1.485, 10.31, 1.11]], "O": [[5.809, 4.427, 10.35], [9.409, 3.961, 1.788], [4.793, 9.033, 5.393], [1.013, 6.863, 1.788], [6.977, 0.896, 5.475], [8.081, 9.72, 9.02], [3.719, 7.359, 2.339], [10.432, 10.864, 6.491], [0.589, 1.488, 10.097], [8.708, 0.491, 10.424], [7.499, 6.233, 1.801], [0.293, 10.572, 8.645], [1.863, 8.376, 3.937], [7.806, 2.643, 0.058], [5.064, 8.631, 0.055], [8.772, 5.723, 4.749], [3.369, 9.234, 9.408], [9.384, 1.231, 4.01], [7.921, 7.169, 8.615], [4.384, 0.431, 5.186], [4.785, 7.681, 7.68], [3.155, 0.832, 8.747], [9.4, 7.46, 3.274], [10.913, 6.721, 4.95], [9.789, 6.767, 0.735], [2.684, 4.488, 2.242], [9.537, 8.667, 7.033], [0.467, 2.711, 2.024], [5.173, 10.908, 10.269], [7.91, 5.207, 9.932], [0.76, 8.934, 6.143], [2.406, 6.912, 6.071], [9.954, 6.067, 8.978], [4.406, 2.723, 9.427], [3.939, 9.898, 3.394], [0.246, 1.841, 7.68], [5.093, 10.299, 7.696], [6.739, 4.159, 8.134], [2.312, 9.307, 1.483], [9.311, 1.555, 1.598], [8.573, 3.332, 5.857], [8.167, 8.717, 1.274], [3.482, 6.996, 10.178], [10.806, 3.612, 9.264], [0.879, 10.163, 10.843], [0.766, 5.555, 10.882], [2.664, 2.249, 1.289], [1.242, 0.457, 1.907], [7.008, 8.769, 6.753], [5.738, 3.55, 1.909], [8.428, 0.933, 8.026], [5.39, 2.463, 3.995], [1.509, 5.664, 8.444], [4.299, 4.855, 7.408], [5.256, 2.564, 6.587], [6.404, 10.297, 1.187], [7.337, 3.843, 3.517], [6.406, 4.833, 5.702], [2.088, 2.926, 8.908], [3.63, 4.199, 0.203], [8.21, 10.637, 2.628]], "Si": [[7.826, 4.466, 4.989], [1.263, 7.667, 5.245], [5.509, 1.56, 5.342], [5.624, 4.104, 6.935], [5.403, 8.915, 6.888], [2.984, 8.712, 2.841], [8.151, 8.594, 7.867], [0.303, 5.142, 9.332], [4.201, 10.586, 9.002], [8.694, 7.307, 1.822]], "Zr": [[8.777, 1.394, 6.029], [7.477, 4.35, 1.214], [2.776, 6.163, 1.115], [3.207, 6.426, 7.798]]}}, "run_times": ["melt and quench on the learned potential PET-MAD-S 1.6 (with VASP's single points, to correct its pressure), 6 runs (97 to 100 atoms): 2,777 to 9,282 s each on 4 vCPUs (AMD EPYC, Intel Xeon).", "r²SCAN+rVV10 relaxation in VASP, 6 runs (97 to 100 atoms): 310 to 1,160 s each on 16 vCPUs (AMD EPYC, Intel Xeon).", "r²SCAN response to a field in VASP, 4 runs (97 atoms): 734 to 1,987 s each on 16 vCPUs (AMD EPYC, Intel Xeon).", "r²SCAN+rVV10 force constants in VASP, 4 runs (97 atoms): 529 to 719 s each on 16 vCPUs (AMD EPYC, Intel Xeon).", "r²SCAN+rVV10 elastic constants in VASP, 6 runs (97 to 100 atoms): 715 to 1,274 s each on 16 vCPUs (AMD EPYC, Intel Xeon).", "HSE06 levels in VASP, 4 runs (97 atoms): 107 to 166 s each on 16 vCPUs (AMD EPYC).", "r²SCAN optical spectrum in VASP, 4 runs (97 atoms): 423 to 662 s each on 16 vCPUs (AMD EPYC).", "r²SCAN response to a field in VASP (again, by damped steps, as the Born charges had missed their sum rule), 2 runs (97 atoms): 1,566 to 1,665 s each on 16 vCPUs (AMD EPYC)."]}